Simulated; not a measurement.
{"film": "amorphous InGaZnO₄ of low density (5.24 g/cm³)", "defect": "one added H", "method": "Plane-wave PAW DFT in VASP 6.6.1, with the potentials In_d, Ga_d_GW, Zn, O and H, at 450 eV, in a periodic amorphous cell of about 72 metal atoms, made self-consistent at the one k-point (¼, ¼, ¼). Each run begins with a rough one in PBEsol, which in a charged cell gives a BRMIX warning, as it starts from neutral atoms. Every run is a single point at a structure that r²SCAN relaxed in our DFT code, in a cell that a learned potential had quenched. A defect's structure is a minimum from a search about one site. It needn't be the lowest there, nor its charge the stable one. The cell has one defect for about 100 O, and a uniform background cancels any charge. Its O are matched to the perfect film's by the least movement, which also names any vacant site, and a distance from the defect is from the nearest of that site and its H. The O K edge is the absorption of X-rays by one O's 1s electron, in the dipole approximation, as the mean of three polarisations. The cell is made self-consistent, without spin, with a whole 1s electron or half of one taken from that O and from the cell, in the meta-GGA r²SCAN or LAK. With that density held, the empty levels are found at four special k-points. A line's energy is its level, plus the cost in total energy of the whole hole in the same functional, plus one constant for each method, which puts crystalline ZnO's highest peak at 537.6 eV, the median of seven published spectra, which span 1.1 eV. Lines are Gaussians, 1 eV wide at half height, and there are no vibrations or excitations of a second electron. Everything is for 528 to 548 eV. The edge is where the cross-section first reaches 0.25 Mb, the mean energy is weighted by it, and a peak is a maximum that stands out by 3% of the highest. An initial-state shift is the depth of r²SCAN's 1s level with no hole, less the mean in the perfect cell. For that, the levels of the half of the atoms that lie furthest from the defect are aligned with the perfect cell's. The O is the hydroxyl's, or at a vacancy the one within 4 Å whose level the vacancy changes most, up or down. It's compared with the O at the same site of the perfect film. A film's spectrum would be the mean over all its O. The initial-state shifts aren't corrected for the charged defect's periodic images or background. In, Ga and Zn count as bonded to O within 2.65, 2.35 and 2.5 Å, and to H within 2.45, 2.2 and 2.25, and H to O within 1.3.", "film's_making": "The film is modelled by 8 cubic, periodic and stoichiometric cells of 168 atoms, with no surface and no hydrogen of their own. A learned potential cooled each from a melt, at 10 K/ps from 1,900 to 700 K, in a swollen box that it then released, which left it less dense, with wider voids. r²SCAN relaxed the cells to zero pressure, though a cube keeps a shear stress of about 1 GPa, and aged them: it put a vacancy (neutral, and +2) or a proton at each O, or a hydride beside each metal atom, relaxed, undid that and relaxed again, and kept any form that was over 0.04 eV lower with no O–O or metal–metal bond. A wider search can still find lower ones. A sputtered or ALD film isn't made so, and its structure may differ.", "known_errors": "At three sites in r²SCAN with a whole hole, a 3×3×3 mesh in place of the four k-points changed the cross-section by 1% on average, and moved the edge and peaks by at most 0.1 eV, though a faint peak can come or go. No larger cell was tried, and no second code has repeated a spectrum.", "lab_check": "Six measured peaks of crystalline β-Ga₂O₃, In₂O₃ and Mg(OH)₂ were compared with our nearest ones. On the scale that we had fixed beforehand, from the highest peaks of ZnO and MgO, r²SCAN's with a whole hole were 1.0 eV off on average, or 30% of the peaks' spacing, which misses our bar of 15%. That matched different peaks of MgO, so after seeing the spectra we set the scale here on ZnO alone. On it the miss is 0.5 eV (15%) with a whole hole in either functional, which is no fresh test. Half a hole does as well on the oxides, but gives no separate first peak in the hydroxide. The heights weren't checked, and we found no measured spectrum of a film like these or of a defect.", "series": "O K edges: added H atoms in amorphous InGaZnO₄ of low density (5.24 g/cm³)", "cell": {"name": "cell 6, site 143", "atoms_with_no_defect": "In24 Ga24 Zn24 O96", "side_Å": 13.49, "film's_density_g/cm³": 5.24}, "charge": "+1", "hydrogen_is": "a hydroxyl", "atoms_within_4_Å_of_the_defect_or_described_below,_by_their_numbers_in_this_cell,_xyz_in_Å": "H 168: 0.00 0.00 0.00; O 133: -0.30 0.35 0.86; O 167: -0.42 -0.61 -2.11; Ga 40: -1.53 -0.80 1.68; Zn 48: 1.35 1.04 2.09; Zn 50: -2.11 -1.45 -1.30; Zn 52: 0.22 2.85 -0.40; O 143: 1.76 2.30 0.62; Ga 37: -1.22 0.97 -2.67; O 89: -0.41 2.47 -2.10; O 110: -0.72 -2.36 2.15; O 101: -2.77 0.48 -1.79; O 151: -2.99 -1.34 0.59; O 87: -1.37 -3.23 -0.78; Ga 25: 0.74 -1.59 -3.15; O 100: -2.15 0.07 3.16; O 93: 3.19 0.42 2.35; O 126: 0.56 1.04 3.81", "O": "atom 133", "is": "a hydroxyl's O", "neighbours_(and_how_many_O_each_metal_has)": "Ga at 1.88 Å (4 O), Zn at 2.17 Å (4 O); H at 0.972 Å", "from_the_defect_Å": 0.97, "in_the_perfect_film": "Ga at 1.83 Å (4 O), Zn at 1.92 Å (3 O), Zn at 2.04 Å (4 O)", "moved_from_there_Å": 0.28, "initial-state_shift_in_r²SCAN_eV": 0.97, "of_which_the_change_from_the_perfect_film_eV": 1.14, "absorption_in_the_perfect_film": {"cross-section_in_Mb_at_every_0.5_eV_from_528_eV": {"r²SCAN, whole hole": "0.00 0.00 0.00 0.00 0.00 0.01 0.03 0.10 0.24 0.48 0.77 1.07 1.28 1.22 1.03 0.84 0.78 0.73 0.61 0.53 0.50 0.42 0.39 0.39 0.38 0.39 0.42 0.46 0.54 0.55 0.50 0.45 0.44 0.46 0.47 0.48 0.48 0.45 0.41 0.41 0.43", "r²SCAN, half a hole": "0.00 0.00 0.00 0.00 0.00 0.02 0.05 0.12 0.23 0.38 0.56 0.82 1.12 1.26 1.22 1.15 1.11 0.97 0.79 0.74 0.64 0.54 0.51 0.48 0.47 0.48 0.50 0.58 0.64 0.61 0.55 0.53 0.55 0.55 0.56 0.56 0.54 0.49 0.49 0.51 0.47", "LAK, whole hole": "0.00 0.00 0.00 0.00 0.00 0.01 0.04 0.13 0.32 0.62 0.94 1.17 1.14 1.03 0.90 0.81 0.77 0.68 0.56 0.49 0.44 0.40 0.38 0.37 0.36 0.38 0.40 0.45 0.52 0.52 0.48 0.45 0.44 0.45 0.46 0.47 0.46 0.44 0.42 0.43 0.41"}, "peaks_in_eV_(and_Mb)": {"r²SCAN, whole hole": "534.1 (1.29), 542.3 (0.56), 545.7 (0.48)", "r²SCAN, half a hole": "534.5 (1.26), 542.0 (0.64)", "LAK, whole hole": "533.7 (1.19), 542.3 (0.53)"}, "edge_eV": {"r²SCAN, whole hole": 532.03, "r²SCAN, half a hole": 532.08, "LAK, whole hole": 531.85}, "mean_energy_eV": {"r²SCAN, whole hole": 538.73, "r²SCAN, half a hole": 539.02, "LAK, whole hole": 538.65}}, "absorption_with_the_defect": {"cross-section_in_Mb_at_every_0.5_eV_from_528_eV": {"r²SCAN, whole hole": "0.00 0.00 0.00 0.00 0.00 0.00 0.00 0.00 0.01 0.04 0.12 0.24 0.40 0.67 1.06 1.37 1.43 1.54 1.58 1.22 0.85 0.70 0.63 0.58 0.51 0.45 0.43 0.40 0.40 0.39 0.39 0.40 0.38 0.36 0.37 0.39 0.42 0.45 0.49 0.50 0.50", "r²SCAN, half a hole": "0.00 0.00 0.00 0.00 0.00 0.00 0.00 0.00 0.01 0.03 0.07 0.14 0.25 0.39 0.60 0.82 0.93 1.06 1.30 1.45 1.40 1.23 1.05 0.96 0.80 0.71 0.67 0.62 0.57 0.54 0.54 0.52 0.47 0.43 0.44 0.46 0.49 0.52 0.54 0.54 0.53", "LAK, whole hole": "0.00 0.00 0.00 0.00 0.00 0.00 0.00 0.00 0.01 0.07 0.16 0.27 0.46 0.84 1.22 1.31 1.31 1.46 1.44 1.07 0.79 0.71 0.64 0.54 0.48 0.44 0.41 0.39 0.38 0.39 0.39 0.39 0.37 0.36 0.38 0.40 0.41 0.44 0.48 0.49 0.49"}, "peaks_in_eV_(and_Mb)": {"r²SCAN, whole hole": "536.8 (1.61)", "r²SCAN, half a hole": "537.5 (1.45)", "LAK, whole hole": "536.7 (1.51)"}, "edge_eV": {"r²SCAN, whole hole": 533.55, "r²SCAN, half a hole": 533.99, "LAK, whole hole": 533.43}, "mean_energy_eV": {"r²SCAN, whole hole": 539.21, "r²SCAN, half a hole": 539.99, "LAK, whole hole": 539.13}}, "change_from_the_perfect_film_eV": {"edge": {"r²SCAN, whole hole": 1.53, "r²SCAN, half a hole": 1.92, "LAK, whole hole": 1.58}, "mean energy": {"r²SCAN, whole hole": 0.48, "r²SCAN, half a hole": 0.96, "LAK, whole hole": 0.49}}, "run_times": ["r²SCAN ground state, with core levels and field gradients, in VASP, 2 runs (168 to 169 atoms): 744 to 827 s each on 16 vCPUs (AMD EPYC).", "r²SCAN single point with a core hole, and its absorption at that density, in VASP, 2 runs (168 to 169 atoms): 2,804 to 3,274 s each on 16 vCPUs (AMD EPYC).", "r²SCAN single point with half a core hole, and its absorption at that density, in VASP, 2 runs (168 to 169 atoms): 2,389 to 2,978 s each on 16 vCPUs (AMD EPYC, Intel Xeon).", "LAK single point with a core hole, and its absorption at that density, in VASP, 2 runs (168 to 169 atoms): 2,819 to 3,596 s each on 16 vCPUs (AMD EPYC).", "LAK ground state, with core levels and field gradients, in VASP, 2 runs (168 to 169 atoms): 783 to 1,659 s each on 16 vCPUs (AMD EPYC, Intel Xeon)."]}